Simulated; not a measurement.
{"formula": "KAg2AlF6", "space_group": "R-3", "property": "orbital make-up of the electronic states", "method": {"name": "r²SCAN, with Löwdin's projections of the states", "program": "our DFT code", "known_error": "In our tests on 61 crystals, our DFT code and VASP agreed within 0.05 eV on a centre and 1 point on a share nine times in ten, but another choice of orbitals often changes a share by 10 to 60% of itself, and typically moves a centre by 0.1 eV, or by 0.3 for an early metal's d and 0.7 for a metal's p."}, "notes": ["Our DFT code projects the states on free atoms' orbitals, made orthogonal by Löwdin's method, and our own script averages over energy, so counts and shares are approximate.", "A shell's centre is the mean energy of the middle 80% of its filled states, over all its element's atoms, and its marks are the means around their 10% and 90% points. Its count includes its share of the bonds, so a formally empty shell has one too.", "What a shell has below the lowest energy that is counted, as in the 2s bands of N, O and F, is left out, so its count can be short.", "Energies are from the valence-band top, and states are counted down to −12 eV, or −17 for K 3p. A shell may have gaps between its marks, so its centre is a mean and needn't be a level. Weight in a distant band can pull a mark far out, and the centre too.", "The shares of the highest filled and the lowest empty state are means over any states that are degenerate with them. Those within 0.3 eV can differ, since a flatter band nearby can outweigh that state.", "The remaining notes are on the crystal's structure and ground state.", "r²SCAN puts Cu's and Ag's filled d levels too high, so such a compound's gap is typically 1 to 2 eV too narrow, and can close."], "caution": "Some of these results are doubtful; see the notes after them.", "values": {"filled_shells": {"K 3p": {"electrons_per_atom": 6.0, "centre_eV": -10.99, "lower_mark_eV": -11.0, "upper_mark_eV": -11.0}, "Ag 4d": {"electrons_per_atom": 10.0, "centre_eV": -0.45, "lower_mark_eV": -2.1, "upper_mark_eV": -0.1}, "Al 3p": {"electrons_per_atom": 0.5, "centre_eV": -4.63, "lower_mark_eV": -4.9, "upper_mark_eV": -3.0}, "F 2p": {"electrons_per_atom": 5.7, "centre_eV": -3.42, "lower_mark_eV": -5.0, "upper_mark_eV": -1.8}}, "shares_within_0.3_eV_of_the_valence_band_top_percent": {"Ag 4d": 83, "F 2p": 16, "the rest": 1}, "shares_within_0.3_eV_of_the_conduction_band_bottom_percent": {"F 2p": 4, "Ag 4d": 1, "the rest": 95}, "shares_of_the_highest_filled_state_percent": {"Ag 4d": 78, "F 2p": 22, "the rest": 1}, "shares_of_the_lowest_empty_state_percent": {"F 2p": 2, "Ag 4d": 1, "the rest": 97}}, "structure": {"cell": {"a": 5.965, "c": 13.937}, "sites": [["K", "3a", 0, 0, 0], ["Ag", "6c", 0, 0, 0.2626], ["Al", "3b", 0, 0, 0.5], ["F", "18f", 0.0112, 0.2535, 0.5753]], "relaxed_in": "r²SCAN", "starting_structure": "a calculated one from the Alexandria database"}, "ground_state": {"method": "r²SCAN", "program": "our DFT code", "energy_above_hull_meV_per_atom": 25, "magnetic_order": "none"}, "notes_on_the_results": {"notes": ["The highest energy at which K 3p holds most of the states is −10.96 eV, and the next band begins 4.80 eV above that.", "The rest of the states lies in shells that aren't named, such as most elements' outer s, or in no orbital, as between the atoms. At the conduction-band bottom it is so large that the named shells are a poor description. Most metals' empty p shells aren't projected on, so their neighbours' counts and shares take in part of that weight."]}, "run_times": {"this_property": ["Our DFT code, r²SCAN single point with density of states (10 atoms, 5×5×5 k-mesh, 12×12×12 k-mesh for the density of states): 25 s on 16 vCPUs (Intel Xeon)."]}}